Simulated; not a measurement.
{"formula": "CaAlTaO5", "space_group": "C2/c", "property": "point defect", "of": {"defect": "Al on Ca's site"}, "method": {"name": "HSE06 supercell at one k-point, with the atoms held where r²SCAN left them after a search in PBEsol, and corrected for its size", "program": "VASP 6.6.1, with our DFT code for the band gap and the permittivities, and pydefect 0.10.1 for the correction"}, "notes": ["Charges from +1 to −1 were calculated, in a supercell of 80 atoms whose images lie 10.3 Å apart. There, at one mean-value k-point, away from Γ, VASP relaxed twelve defect structures with PBEsol, and then, with r²SCAN, the best at each charge that the defect held. A relaxation stops, often at its first step in the second functional, once it is predicted to gain under 4 meV more in the first or 8 meV in the second, and that gain is counted. One that runs out of steps may have up to 50 meV left. The size correction (after Kumagai and Oba) uses a static permittivity of 12 to 55 by axis.", "Only the nearest neighbours are listed, so longer bonds may be left out.", "In such a compound of Ta, HSE06's gap may be too wide as well as too narrow, and the levels' depths err with it.", "The remaining notes are on the crystal's structure and ground state.", "In a wide-gap oxide of Ti, V, Nb, Ta, Mo or W, the gap in r²SCAN is typically 0 to 15% below the measured edge of absorption, by our tests."], "structure": {"cell": {"a": 6.719, "b": 8.939, "c": 7.368, "beta": 114.4}, "sites": [["Ca", "4e", 0, 0.3325, 0.25], ["Al", "4e", 0, 0.6835, 0.25], ["Ta", "4a", 0, 0, 0], ["O", "4e", 0, 0.0744, 0.25], ["O", "8f", 0.1037, 0.2038, 0.6128], ["O", "8f", 0.1913, 0.4419, 0.9127]], "relaxed_in": "r²SCAN", "starting_structure": "a calculated one from the Materials Project"}, "values": {"host_band_gap_eV": 5.54, "stable_charges": [1, -1], "further_charges_may_be_stable": true, "transition_levels": [{"charges": "+1/-1", "above_valence_band_eV": 4.58, "below_conduction_band_eV": 0.97}]}, "ground_state": {"method": "r²SCAN", "program": "our DFT code", "energy_above_hull_meV_per_atom": 7, "magnetic_order": "none"}, "notes_on_the_results": {"notes": ["VASP then ran HSE06 on three of the defect's structures and on the perfect cell, with the atoms held. Those are the states that were stable in r²SCAN or might become so, and the hybrid hasn't tested any other charge. The valence-band top is the perfect cell's highest level, moved by r²SCAN's step from its k-point to the true top, and the gap of 5.5 eV is HSE06's by our DFT code. These values leave out spin–orbit coupling, which narrows the ground state's gap by 0.05 eV.", "As the Fermi level rises through the gap, the defect's charge goes from +1 to −1. (+1/−1) lies 4.58 eV above the valence-band top and 0.97 eV below the conduction-band bottom. It takes more than one electron at once, but there the charge 0 lies 0.01 eV higher, so near that a negative U isn't shown.", "Counting from the valence-band top, the study from r²SCAN's energies, in the same gap, has (+1/0) at 4.54 eV; (0/−1) at 4.57 eV.", "At a charge of +1, it has 4 O at 1.80 to 1.83 Å, where Ca had 7 O at 2.31 to 2.72 Å (of which 3 O are now 3.38 to 3.66 Å away), and lies 1.1 Å off the site. At a charge of −1, it has 4 O at 1.76 to 1.80 Å, where Ca had 7 O at 2.31 to 2.72 Å (of which 3 O are now 3.57 to 3.70 Å away), and lies 1.1 Å off the site, and one O atom has moved 0.8 Å towards the defect's site."], "on_the_method": {"known_error": "This sort of defect wasn't checked systematically, but donors' levels deeper than 0.1 eV were 0.3 eV from measured ones on average, and anion vacancies' 0.5 eV."}}, "run_times": {"this_property": ["Our DFT code, r²SCAN single point (16 atoms, 48 k-points): 11 s on 4 vCPUs (Intel Xeon Platinum 8488C).", "Our DFT code, HSE06 single point with band energies (16 atoms, 30 k-points, bands at 2 k-points): 37 s on 16 vCPUs (AMD EPYC).", "Our DFT code, r²SCAN single point with band energies (16 atoms, 96 k-points, bands at 4 k-points): 16 s on 4 vCPUs (AMD EPYC).", "Our DFT code, r²SCAN DFPT Γ-point phonons, permittivity and Born charges with their ground state (16 atoms, 48 k-points, further k-points of its own for the field's response): 32 s on 16 vCPUs (AMD EPYC).", "pydefect, finite-size charge corrections, 12 runs: 2 to 3 s each on 4 vCPUs (AMD EPYC), summing to 34 s.", "Its runs, timed or not, include those on the perfect crystal, and the semilocal search for the defect's structures."]}}